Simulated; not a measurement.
{"formula": "C2H7BaO8P", "space_group": "P2_1/c", "property": "effective masses", "method": {"name": "r²SCAN+rVV10 without spin–orbit coupling or phonons, as the bare bands' conductivity masses, averaged over each edge's carriers at 300 K", "program": "The DFT code and BoltzTraP2 26.3.1"}, "notes": ["A carrier's mass is the harmonic mean over directions.", "The distance to the next band is the least at one k-point, among the states within 0.1 eV of the edge.", "Values are capped at 50 mₑ. A heavier mass is only rough, and the interpolation's noise can make it far too light.", "Coordinates of k are in the reciprocal axes of the conventional cell.", "The remaining notes are on the crystal's structure and ground state.", "The gap in r²SCAN+rVV10 is typically 20 to 30% too narrow, by our tests."], "caution": "Some of these results are doubtful; see the notes after them.", "structure": {"cell": {"a": 6.18, "b": 11.793, "c": 12.17, "beta": 119.32}, "sites": [["Ba", "4e", 0.1377, 0.0775, 0.1914], ["H", "4e", 0.058, 0.6568, 0.7805], ["H", "4e", 0.2523, 0.5765, 0.1697], ["H", "4e", 0.2419, 0.1331, 0.5119], ["H", "4e", 0.3601, 0.6386, 0.5959], ["H", "4e", 0.3413, 0.6383, 0.2939], ["H", "4e", 0.4349, 0.0486, 0.8129], ["H", "4e", 0.4807, 0.1897, 0.7166], ["C", "4e", 0.204, 0.2007, 0.9331], ["C", "4e", 0.3557, 0.2101, 0.5324], ["P", "4e", 0.3604, 0.6749, 0.9763], ["O", "4e", 0.1298, 0.2304, 0.82], ["O", "4e", 0.1654, 0.1061, 0.9667], ["O", "4e", 0.1911, 0.6067, 0.8512], ["O", "4e", 0.2394, 0.573, 0.247], ["O", "4e", 0.2345, 0.7128, 0.4684], ["O", "4e", 0.4228, 0.2466, 0.1537], ["O", "4e", 0.4258, 0.5959, 0.6767], ["O", "4e", 0.426, 0.6008, 0.0887]], "relaxed_in": "r²SCAN+rVV10", "starting_structure": "a measured one from the Crystallography Open Database"}, "values": {"electron_mass_mₑ": 12, "electron_masses_by_direction_mₑ": {"along a": 4.9, "along b": 30, "normal to the ab plane": "over 50"}, "electron_density_of_states_mass_mₑ": 13, "effective_density_of_conduction_states_at_300_K_per_cm3": 1.2e+21, "conduction_bottom_at": "zone-boundary point k = (0.5, 0.5, −0.5)", "distance_to_the_next_conduction_band_eV": 0.0, "hole_mass_mₑ": 6.3, "hole_masses_by_direction_mₑ": {"at 23° from [101]": 3.0, "at 17° from [10−1]": 7.8, "along b": "over 50"}, "hole_density_of_states_mass_mₑ": 7.2, "effective_density_of_valence_states_at_300_K_per_cm3": 4.9e+20, "valence_top_at": "Γ", "distance_to_the_next_valence_band_eV": 0.0}, "ground_state": {"method": "r²SCAN+rVV10", "program": "dft", "energy_above_hull_meV_per_atom": 95, "magnetic_order": "none"}, "notes_on_the_results": {"notes": ["Electrons, whose edge lies at the zone-boundary point k = (0.5, 0.5, −0.5): 4.88 mₑ along a, 29.8 along b and 160 normal to the ab plane, with a harmonic mean of 12.3. Their density-of-states mass, with all bands and valleys, is 12.9 mₑ. Two bands meet at the edge, to within 5 meV.", "Holes, whose edge lies at Γ: 2.99 mₑ at 23° from [101], 7.80 at 17° from [10−1] and 62 along b, with a harmonic mean of 6.27. Their density-of-states mass, with all bands and valleys, is 7.23 mₑ. At the edge's own wavevector, the next band lies 0.03 eV lower. Among the states within 0.1 eV of the edge, that vertical distance falls to zero.", "HSE06 puts the conduction bottom at zone-boundary point k = (0.5, 0, 0), so the electrons' masses may differ from these."], "on_the_method": {"known_error": "We have no test on bands as narrow as its electrons' and holes', whose masses depend strongly on the functional, and whose real carriers often hop as small polarons."}}, "run_times": {"this_property": ["r²SCAN+rVV10 single point with band energies, 6 runs (76 atoms, 16 k-points): from 11 s (bands at 1 k-point) to 2.2 min (bands at 320 k-points) on 16 vCPUs (AMD EPYC), summing to 6.1 min.", "BoltzTraP2, band interpolation and Boltzmann transport (76 atoms, 11 bands, 233 irreducible k-points): 4 s on 4 vCPUs (AMD EPYC).", "Together these used 98 vCPU-minutes."]}}